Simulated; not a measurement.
{"formula": "Y3RhIrPtZn3", "space_group": "P-6", "property": "orbital make-up of the electronic states", "method": {"name": "r²SCAN, with Löwdin's projections of the states", "program": "our DFT code", "known_error": "In our tests on 61 crystals, our DFT code and VASP agreed within 0.05 eV on a centre and 1 point on a share nine times in ten, but another choice of orbitals often changes a share by 10 to 60% of itself, and typically moves a centre by 0.1 eV, or by 0.3 for an early metal's d and 0.7 for a metal's p."}, "notes": ["Our DFT code projects the states on free atoms' orbitals, made orthogonal by Löwdin's method, and our own script averages over energy, so counts and shares are approximate.", "A shell's centre is the mean energy of the middle 80% of its filled states, over all its element's atoms, and its marks are the means around their 10% and 90% points. Its count includes its share of the bonds, so a formally empty shell has one too.", "In our tests against measurement (in arXiv:1505.05245 and arXiv:2007.11150), r²SCAN put the d states of Zn and Cd 1.6 to 3.2 eV too high.", "Energies are from the Fermi level, and states are counted down to −12 eV, or −17 for Y 4d and Zn 3d. A shell may have gaps between its marks, so its centre is a mean and needn't be a level. Weight in a distant band can pull a mark far out, and the centre too.", "Densities of states are of both spins, and are converged to about 5%, except beside narrow peaks and in dips. Those at the Fermi level are averaged over about 0.1 eV, so beside a steep edge they take in its tail.", "The rest of the states lies in shells that aren't named, such as most elements' outer s, or in no orbital, as between the atoms. Most metals' empty p shells aren't projected on, so their neighbours' counts and shares take in part of that weight.", "The d shell of Y is wide enough to take in part of the neighbours' states, so its weight in the filled states and at the Fermi level can be too high.", "These states are calculated without spin–orbit coupling, which would split Ir 5d and Pt 5d."], "structure": {"cell": {"a": 7.154, "c": 3.872}, "sites": [["Y", "3j", 0.0063, 0.4076, 0], ["Rh", "1a", 0, 0, 0], ["Ir", "1d", "1/3", "2/3", 0.5], ["Pt", "1f", "2/3", "1/3", 0.5], ["Zn", "3k", 0.0039, 0.7571, 0.5]], "relaxed_in": "r²SCAN", "starting_structure": "a calculated one from the Open Quantum Materials Database"}, "values": {"filled_shells": {"Y 4d": {"electrons_per_atom": 2.2, "centre_eV": -2.82, "lower_mark_eV": -5.4, "upper_mark_eV": -0.4}, "Rh 4d": {"electrons_per_atom": 8.8, "centre_eV": -2.32, "lower_mark_eV": -4.0, "upper_mark_eV": -1.3}, "Ir 5d": {"electrons_per_atom": 8.3, "centre_eV": -2.57, "lower_mark_eV": -3.8, "upper_mark_eV": -1.6}, "Pt 5d": {"electrons_per_atom": 9.1, "centre_eV": -3.56, "lower_mark_eV": -4.6, "upper_mark_eV": -2.5}, "Zn 3d": {"electrons_per_atom": 10.0, "centre_eV": -7.27, "lower_mark_eV": -7.4, "upper_mark_eV": -7.1}}, "states_at_the_fermi_level_per_eV_per_atom": 0.56, "mean_states_per_eV_per_atom_in_ranges_from_the_fermi_level": {"−1.5 to 0 eV": 0.45, "−0.3 to 0 eV": 0.47, "0 to 0.3 eV": 0.58, "0 to 1.5 eV": 0.62}, "shares_at_the_fermi_level_percent": {"Y 4d": 46, "Rh 4d": 7, "Ir 5d": 6, "Pt 5d": 4, "Zn 3d": 1, "the rest": 37}, "states_at_the_fermi_level_per_eV_per_atom_of_its_element": {"Y 4d": 0.77, "Rh 4d": 0.34, "Ir 5d": 0.33, "Pt 5d": 0.19, "Zn 3d": 0.011}}, "ground_state": {"method": "r²SCAN", "program": "our DFT code", "energy_above_hull_meV_per_atom": 6, "magnetic_order": "none"}, "notes_on_the_results": {"notes": ["Within 1.5 eV of the Fermi level the density of states, per eV and atom and averaged over about 0.1 eV, is highest (0.78) at +0.35 eV. Within 1.5 eV of the Fermi level it is lowest (0.29) at −0.55 eV."]}, "run_times": {"this_property": ["Our DFT code, r²SCAN single point with density of states (9 atoms, 324 k-points, 2,057-point k-mesh for the density of states): 30 s on 16 vCPUs (AMD EPYC)."]}}